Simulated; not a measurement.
{"formula": "Ca3Cu7Ag2", "space_group": "R-3m", "property": "electric field gradients and quadrupole couplings", "method": {"name": "r²SCAN", "program": "dft", "known_error": "In our tests on 74 crystals, 83 quadrupole couplings of various elements lay typically 10% from the measured ones, and within 25% four times in five, though small ones can be far off."}, "notes": ["The gradients are for atoms at rest. Vzz is the tensor's principal value of largest size. A coupling is the size of eQVzz/h, for the isotope's tabulated quadrupole moment Q (Stone, IAEA, INDC(NDS)-0833, 2021). A site's number counts its element's sites in the structure's order."], "caution": "Some of these results are doubtful; see the notes after them.", "values": {"sites": {"Ca1": {"Vzz_1e21_V_per_m2": 2.85, "asymmetry": 0.0, "isotope": "43Ca", "quadrupole_coupling_size_MHz": 2.81, "highest_NQR_line_MHz": 0.603}, "Ca2": {"Vzz_1e21_V_per_m2": null}, "Cu1": {"Vzz_1e21_V_per_m2": -5.54, "asymmetry": 0.0, "Vzz_axis": "along c", "isotope": "63Cu", "quadrupole_coupling_size_MHz": 29.5, "highest_NQR_line_MHz": 14.7}, "Cu2": {"Vzz_1e21_V_per_m2": 4.07, "asymmetry": 0.99, "isotope": "63Cu", "quadrupole_coupling_size_MHz": 21.6, "highest_NQR_line_MHz": 12.4}, "Ag": {"Vzz_1e21_V_per_m2": -8.27, "asymmetry": 0.0}}}, "structure": {"cell": {"a": 5.226, "c": 25.773}, "sites": [["Ca", "3a", 0, 0, 0], ["Ca", "6c", 0, 0, 0.1411], ["Cu", "3b", 0, 0, 0.5], ["Cu", "18h", 0.1651, 0.8349, 0.4191], ["Ag", "6c", 0, 0, 0.332]], "relaxed_in": "r²SCAN", "starting_structure": "a calculated one from the Alexandria database"}, "ground_state": {"method": "r²SCAN", "program": "dft", "energy_above_hull_meV_per_atom": 67, "magnetic_order": "none"}, "notes_on_the_results": {"notes": ["In 10²¹ V/m², Vzz comes out as −0.07 (asymmetry 0.00) at Ca2. That isn't given as a value, since it changes much with the k-points.", "By Löwdin's projections, Cu1's d orbitals hold 9.77 electrons, and dxy + dx²−y² − (dxz + dyz)/2 − dz² is +0.01, with z along the axis of Vzz; Cu2's d orbitals hold 9.78 electrons, and dxy + dx²−y² − (dxz + dyz)/2 − dz² is 0.00, with z along the axis of Vzz. These counts move charge from anions to cations, so they compare only between sites with like neighbours, and to about 0.03 electron. A positive imbalance makes Vzz more positive, but uneven p orbitals, which aren't counted, often outweigh it.", "At Ca1 and Ag, a coarser mesh of k-points may change the gradient by up to a quarter, or by 0.04 × 10²¹ V/m² where it is small.", "Where the asymmetry is near 1, Vzz's sign and axis say little."]}, "run_times": {"this_property": ["r²SCAN single point with electric field gradients (12 atoms, 864 k-points): 17 s on 16 vCPUs (Intel Xeon).", "r²SCAN single point with electric field gradients (12 atoms, 500 k-points): 42 s on 4 vCPUs (Intel Xeon).", "r²SCAN single point (12 atoms, 500 k-points): 55 s on 4 vCPUs (Intel Xeon).", "Together these used 11 vCPU-minutes."]}}